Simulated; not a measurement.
{"formula": "Zn3P2", "space_group": "P4_2/nmc", "property": "the gap and the moments in a hybrid functional", "method": {"name": "a hybrid functional, starting from the crystal as relaxed in r²SCAN", "program": "dft", "settings": {"hybrid": "B3LYP"}, "run_in": "B3LYP", "as_run": ["The DFT code calculated the crystal as relaxed in r²SCAN, with no atom moved, in B3LYP, which has 20% exact exchange at every range, with parameters fitted to molecules."], "in_general": "Bands and any moments are made self-consistent in the hybrid from the ground state's magnetic order, with atoms held and without spin–orbit coupling. The less a crystal screens, the more exact exchange it needs. In our tests against 125 nonmagnetic solids' measured gaps, HSE06 was mostly nearer where PBE0 gave under 5 eV, which averaged 0.5 too wide. PBE0 was nearer above. Beyond 6.5 eV both fell short. The DFT code gives the levels and the moments, and our own scripts find the band edges among them."}, "notes": ["The DFT code calculated the crystal as relaxed in r²SCAN, with no atom moved, in B3LYP, which has 20% exact exchange at every range, with parameters fitted to molecules."], "values": {"band_gap_by_B3LYP_in_eV": 1.42}, "structure": {"origin_choice": 2, "cell": {"a": 8.03, "c": 11.336}, "sites": [["Zn", "8g", 0.25, 0.0335, 0.1354], ["Zn", "8g", 0.25, 0.5029, 0.3972], ["Zn", "8g", 0.25, 0.5336, 0.8568], ["P", "4c", 0.75, 0.25, 0.0029], ["P", "4d", 0.25, 0.25, 0.4957], ["P", "8f", 0.0038, 0.9962, 0.25]], "relaxed_in": "r²SCAN", "starting_structure": "a measured one from the Crystallography Open Database"}, "notes_on_the_results": {"notes": ["Band gap (B3LYP): 1.42 eV, direct, at Γ. r²SCAN's own gap is 0.68 eV, and direct."]}, "run_times": {"this_calculation": ["B3LYP single point (40 atoms, 3×3×3 k-mesh): 1.9 min on 32 vCPUs (AMD EPYC).", "B3LYP single point with band energies (40 atoms, 3×3×3 k-mesh, bands at 3 k-points): 3.0 min on 32 vCPUs (AMD EPYC).", "Together these used 2.6 vCPU-hours."]}}